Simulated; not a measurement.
{"material": "amorphous SiO₂/largely crystalline HfO₂ with an oxide layer of 50% Mo and 50% Ta", "family": "dipole layers between amorphous silica and largely crystalline hafnia", "design": {"dopant": "Mo", "codopant": "Ta", "share": 50}, "added_cations_1e14_per_cm2": {"Mo": 3.63, "Ta": 3.63}, "method": "Learned potentials made this structure. NEP89 quenched the two films, and PET-MAD relaxed them, and then, with every mass set to 25 u, melted the middle of the stack at 5000 K, held it at 3200 K for 4.5 ps, cooled it to 1400 K in 9 ps and then to 100 K, and relaxed it. r²SCAN at 500 eV (PAW, Γ point, dipole correction) then relaxed it for up to 12 steps, towards 0.12 eV/Å. Atoms tagged 0 stayed where the potentials put them, and those tagged 2 moved as one body. The undoped stacks' and crystalline oxides' values were calculated beforehand in the DFT code, with the same PAW files. A threshold shift is the vacuum step of a blank, which is the same stack with a layer of HfO₂, less this stack's.", "check_against_measurements": "This method missed its check: for six elements, differences between mean shifts were 0.32 V off, where 0.25 was allowed and predicting no change gives 0.44. That supports a large change's direction, and not its size. The other quantities are unchecked. No measured shift was compared for Mo.", "limits": "There is no silicon channel, gate metal or fixed charge, and the layer was put at the interface by hand. The potentials have no explicit long-range electrostatics. PET-MAD's energies favour large dipoles more than r²SCAN's do, so it probably exaggerates differences between layers. The slab's free faces can set its gap. The melt's height is fixed by an assumed volume for each oxide, which the added thickness mostly repeats.", "note": "This is one small glass. Its step scatters from glass to glass by 0.6 to 1.2 V, depending on the layer, so only the mean of many is a prediction. A state's shares are as the DFT code divides it among the atoms, and another division would give other shares.", "zero_of_the_shifts": "The blank only adds HfO₂ to HfO₂, which should shift nothing, yet its vacuum step lies 0.26 ± 0.05 V from that of the stack with no layer, for an unknown cause. So the zero of these shifts is unsure by about that much, and those from the blank were mostly more negative than the measured ones.", "threshold_shift_of_all_cells_V": {"mean": -0.344, "standard_error": 0.074, "cells": 125, "mean_from_the_stack_with_no_layer": -0.078}, "r2SCAN": {"vacuum_step_hafnia_less_silica_eV": 0.103, "slab_gap_eV": 1.76, "highest_filled_state_shares": {"O": 0.96, "Si": 0.0, "Hf": 0.04, "Ta": 0.0, "Mo": 0.0}, "lowest_empty_state_shares": {"O": 0.37, "Si": 0.0, "Hf": 0.03, "Ta": 0.03, "Mo": 0.58}, "threshold_shift_V": -1.468, "largest_force_left_eV_per_angstrom": 0.109, "dopants": {"Mo": {"effective_coordination_number": 4.07, "oxygen_bond_angstrom": 1.804, "share_of_its_oxygens_on_Si": 0.17, "share_of_its_oxygens_on_Hf": 0.61}, "Ta": {"effective_coordination_number": 4.96, "oxygen_bond_angstrom": 1.94, "share_of_its_oxygens_on_Si": 0.22, "share_of_its_oxygens_on_Hf": 0.61}}, "Si_O_Si_bridges": 43, "oxygens_on_one_Si": 10, "O_O_bonds": 0}, "structure_from_the_learned_potentials": {"cell_angstrom": [10.5, 10.5, 31.0], "elements": "O O O O O Si Si O Si Si Si Si O O O O O O Si O O O Si O Si Si O Si Si O O O O O O Si O O O O Si O O O O Si Si Si O O O Si Si Si O O O O O O O Si O O O Si O O Si Si O O Hf O O O Hf Hf O O O O Hf O O Hf O O Hf O Hf O O O Hf O O O O O Hf Hf O O O O O O O Hf O O O O O O O Hf Hf Hf Hf O O O O O Hf O O Hf Hf O O Hf Hf O O Hf Hf O Hf Hf O O O O O O Ta O O O O O O Mo Ta O O O O Ta O O O Mo O O Mo O Mo O O Ta", "tags": "000111011101001011000011101100111010001100010100101011000010011110001111122112112121112111222211122221122222211211121122211122222212112112111221111111111111111111111111111111", "positions_angstrom": [[0.65, 7.372, 8.945], [7.923, 1.244, 9.174], [8.606, 9.774, 6.161], [9.263, 2.533, 14.329], [2.833, 8.965, 10.428], [8.105, 6.49, 10.189], [7.054, 9.508, 6.604], [9.322, 5.459, 10.054], [8.079, 2.837, 9.542], [8.117, 3.624, 14.253], [3.577, 5.791, 7.536], [2.909, 7.885, 11.69], [9.646, 9.429, 8.469], [1.666, 3.479, 5.609], [8.831, 7.915, 10.485], [0.365, 2.667, 7.707], [2.64, 0.101, 14.33], [6.903, 8.439, 13.168], [6.63, 6.561, 7.339], [2.725, 1.775, 7.231], [2.504, 6.864, 6.937], [7.392, 6.573, 8.784], [1.607, 10.116, 13.19], [1.924, 0.514, 11.838], [6.696, 4.464, 11.717], [6.426, 0.661, 8.911], [5.585, 0.462, 10.245], [10.155, 4.324, 10.814], [10.016, 9.482, 6.901], [9.395, 3.806, 5.836], [9.391, 2.942, 10.504], [3.317, 3.874, 11.297], [4.945, 10.103, 12.62], [0.58, 0.2, 6.718], [6.826, 3.545, 10.36], [1.262, 1.297, 7.72], [8.175, 3.65, 8.149], [7.003, 2.709, 5.91], [7.419, 0.468, 12.174], [1.113, 4.253, 10.227], [0.353, 3.848, 6.56], [1.536, 0.612, 9.149], [5.041, 6.431, 7.628], [5.196, 2.109, 12.179], [3.737, 4.37, 6.79], [5.303, 8.628, 13.184], [5.783, 1.675, 6.219], [3.136, 2.977, 6.225], [7.117, 6.001, 11.354], [4.432, 2.27, 5.492], [1.964, 8.554, 12.848], [7.929, 3.869, 6.563], [2.508, 5.017, 10.476], [1.732, 10.189, 10.46], [6.676, 9.743, 8.177], [6.801, 7.912, 6.434], [5.627, 1.62, 7.854], [6.175, 0.134, 5.778], [9.219, 8.581, 17.791], [0.434, 5.36, 7.177], [0.163, 8.031, 6.484], [10.12, 8.453, 9.639], [0.316, 9.395, 10.737], [7.795, 3.838, 12.703], [4.414, 7.64, 12.246], [0.928, 6.899, 7.39], [2.892, 5.455, 8.968], [7.207, 5.324, 6.452], [5.837, 0.681, 11.833], [4.234, 3.356, 12.547], [10.328, 4.842, 12.38], [5.328, 4.58, 12.562], [3.107, 1.632, 18.775], [1.482, 0.15, 23.495], [10.227, 8.256, 25.505], [8.466, 1.728, 19.484], [6.7, 2.582, 20.161], [3.23, 1.567, 23.978], [9.465, 7.624, 13.285], [10.384, 1.462, 21.807], [6.731, 0.197, 25.45], [1.498, 8.369, 20.672], [10.228, 6.816, 23.982], [4.808, 8.564, 14.734], [6.624, 0.441, 17.187], [8.675, 0.142, 18.268], [4.978, 7.93, 23.691], [10.216, 9.977, 19.743], [1.325, 0.139, 21.181], [3.157, 1.048, 21.872], [4.979, 9.403, 25.08], [8.49, 5.402, 23.496], [3.229, 0.198, 25.451], [8.476, 7.928, 23.694], [3.207, 8.321, 19.21], [4.65, 8.55, 20.798], [0.234, 4.474, 21.216], [6.725, 8.256, 25.508], [4.978, 2.682, 23.688], [6.73, 5.446, 25.45], [4.979, 4.153, 25.079], [10.121, 2.803, 20.323], [1.329, 1.692, 19.786], [10.232, 5.447, 25.455], [3.229, 5.448, 25.453], [3.23, 8.258, 25.506], [8.49, 0.15, 23.496], [1.481, 5.4, 23.496], [10.231, 0.196, 25.453], [1.416, 6.167, 21.313], [3.26, 6.522, 21.976], [8.479, 2.679, 23.693], [3.003, 10.286, 19.785], [10.189, 6.918, 21.93], [1.94, 5.241, 16.829], [1.478, 7.928, 23.695], [4.983, 1.439, 19.626], [8.518, 9.591, 13.115], [3.227, 6.818, 23.98], [6.726, 6.817, 23.982], [1.479, 9.403, 25.081], [8.412, 10.409, 14.878], [7.287, 9.592, 19.272], [5.663, 6.815, 19.136], [4.984, 0.154, 23.495], [10.231, 3.006, 25.502], [8.479, 9.402, 25.08], [6.727, 3.007, 25.504], [1.482, 2.679, 23.691], [1.481, 4.152, 25.08], [8.652, 5.729, 21.364], [3.231, 3.006, 25.505], [6.825, 8.316, 16.608], [5.009, 6.356, 21.062], [6.728, 1.569, 23.98], [8.227, 3.892, 20.688], [6.418, 1.389, 21.718], [8.482, 4.152, 25.08], [7.399, 7.813, 18.499], [6.837, 6.567, 21.808], [4.794, 0.108, 21.262], [10.23, 1.566, 23.979], [4.98, 5.403, 23.494], [5.582, 4.494, 20.139], [3.013, 6.24, 19.571], [4.711, 5.304, 17.047], [8.753, 7.022, 19.782], [0.336, 3.757, 18.536], [6.016, 2.089, 16.394], [4.262, 2.667, 16.678], [6.787, 3.212, 15.086], [0.057, 10.331, 13.657], [2.999, 3.676, 18.945], [4.295, 8.964, 17.619], [7.38, 5.718, 17.608], [9.97, 6.012, 13.758], [0.049, 8.158, 19.118], [2.666, 0.839, 17.058], [1.524, 8.336, 18.037], [8.695, 5.108, 14.759], [10.422, 0.116, 16.829], [2.922, 1.66, 15.341], [8.668, 1.776, 16.704], [0.841, 6.201, 14.677], [5.014, 0.748, 15.348], [9.819, 1.064, 15.485], [0.594, 6.225, 19.336], [1.05, 1.971, 15.302], [1.734, 4.891, 18.447], [2.35, 6.405, 11.321], [5.887, 5.054, 18.21], [6.419, 3.173, 18.061], [3.458, 2.961, 13.916], [5.43, 9.453, 16.284]]}, "structure_after_r2SCAN": {"cell_angstrom": [10.5, 10.5, 31.0], "elements": "O O O O O Si Si O Si Si Si Si O O O O O O Si O O O Si O Si Si O Si Si O O O O O O Si O O O O Si O O O O Si Si Si O O O Si Si Si O O O O O O O Si O O O Si O O Si Si O O Hf O O O Hf Hf O O O O Hf O O Hf O O Hf O Hf O O O Hf O O O O O Hf Hf O O O O O O O Hf O O O O O O O Hf Hf Hf Hf O O O O O Hf O O Hf Hf O O Hf Hf O O Hf Hf O Hf Hf O O O O O O Ta O O O O O O Mo Ta O O O O Ta O O O Mo O O Mo O Mo O O Ta", "tags": "000111011101001011000011101100111010001100010100101011000010011110001111122112112121112111222211122221122222211211121122211122222212112112111221111111111111111111111111111111", "positions_angstrom": [[0.65, 7.372, 8.945], [7.923, 1.244, 9.174], [8.606, 9.774, 6.161], [9.342, 2.448, 14.243], [2.87, 8.96, 10.408], [8.114, 6.493, 10.188], [7.054, 9.508, 6.604], [9.326, 5.449, 10.075], [8.104, 2.836, 9.549], [8.268, 3.615, 14.259], [3.577, 5.791, 7.536], [2.989, 7.89, 11.681], [9.646, 9.429, 8.469], [1.666, 3.479, 5.609], [8.847, 7.914, 10.479], [0.365, 2.667, 7.707], [2.746, 0.111, 14.326], [7.003, 8.429, 13.114], [6.63, 6.561, 7.339], [2.725, 1.775, 7.231], [2.504, 6.864, 6.937], [7.392, 6.573, 8.784], [1.705, 10.121, 13.204], [1.98, 0.505, 11.83], [6.746, 4.489, 11.747], [6.426, 0.661, 8.911], [5.614, 0.466, 10.259], [10.192, 4.323, 10.815], [10.016, 9.482, 6.901], [9.395, 3.806, 5.836], [9.436, 2.936, 10.487], [3.382, 3.87, 11.278], [5.034, 10.097, 12.632], [0.58, 0.2, 6.718], [6.879, 3.545, 10.401], [1.262, 1.297, 7.72], [8.175, 3.65, 8.149], [7.003, 2.709, 5.91], [7.495, 0.474, 12.171], [1.151, 4.258, 10.222], [0.353, 3.848, 6.56], [1.536, 0.612, 9.149], [5.041, 6.431, 7.628], [5.264, 2.107, 12.19], [3.737, 4.37, 6.79], [5.402, 8.618, 13.18], [5.783, 1.675, 6.219], [3.136, 2.977, 6.225], [7.1, 6.026, 11.335], [4.432, 2.27, 5.492], [2.059, 8.562, 12.843], [7.929, 3.869, 6.563], [2.549, 5.013, 10.484], [1.764, 10.183, 10.458], [6.676, 9.743, 8.177], [6.801, 7.912, 6.434], [5.627, 1.62, 7.854], [6.175, 0.134, 5.778], [9.346, 8.566, 17.808], [0.434, 5.36, 7.177], [0.163, 8.031, 6.484], [10.132, 8.458, 9.64], [0.347, 9.389, 10.734], [7.889, 3.954, 12.735], [4.501, 7.654, 12.216], [0.928, 6.899, 7.39], [2.892, 5.455, 8.968], [7.207, 5.324, 6.452], [5.911, 0.68, 11.845], [4.288, 3.348, 12.543], [10.42, 4.839, 12.371], [5.376, 4.569, 12.584], [3.205, 1.639, 18.85], [1.602, 0.146, 23.532], [10.346, 8.251, 25.542], [8.58, 1.735, 19.487], [6.824, 2.59, 20.191], [3.35, 1.562, 24.016], [9.547, 7.584, 13.314], [10.501, 1.458, 21.841], [6.851, 0.192, 25.487], [1.588, 8.384, 20.707], [10.348, 6.811, 24.019], [4.944, 8.542, 14.732], [6.702, 0.444, 17.189], [8.797, 0.138, 18.29], [5.098, 7.925, 23.729], [10.32, 9.999, 19.74], [1.445, 0.146, 21.241], [3.278, 1.044, 21.901], [5.099, 9.398, 25.117], [8.61, 5.397, 23.533], [3.349, 0.193, 25.489], [8.596, 7.923, 23.731], [3.305, 8.335, 19.228], [4.771, 8.544, 20.808], [0.408, 4.461, 21.21], [6.845, 8.251, 25.545], [5.098, 2.676, 23.725], [6.85, 5.441, 25.488], [5.099, 4.148, 25.116], [10.237, 2.804, 20.359], [1.451, 1.694, 19.843], [10.352, 5.442, 25.492], [3.349, 5.443, 25.49], [3.35, 8.253, 25.543], [8.61, 0.145, 23.533], [1.601, 5.395, 23.533], [10.351, 0.191, 25.49], [1.546, 6.171, 21.358], [3.389, 6.526, 22.01], [8.599, 2.674, 23.73], [3.116, 10.284, 19.824], [10.305, 6.897, 21.963], [2.027, 5.259, 16.862], [1.598, 7.924, 23.732], [5.09, 1.458, 19.673], [8.61, 9.592, 13.113], [3.347, 6.813, 24.018], [6.846, 6.812, 24.019], [1.599, 9.398, 25.118], [8.477, 10.36, 14.87], [7.408, 9.592, 19.256], [5.808, 6.809, 19.15], [5.104, 0.149, 23.532], [10.351, 3.001, 25.54], [8.599, 9.397, 25.118], [6.847, 3.002, 25.542], [1.602, 2.674, 23.728], [1.601, 4.147, 25.117], [8.748, 5.738, 21.418], [3.351, 3.002, 25.542], [6.932, 8.314, 16.626], [5.125, 6.37, 21.078], [6.848, 1.564, 24.017], [8.359, 3.883, 20.762], [6.542, 1.396, 21.744], [8.602, 4.147, 25.117], [7.534, 7.797, 18.506], [6.951, 6.57, 21.84], [4.923, 0.109, 21.303], [10.35, 1.56, 24.016], [5.1, 5.398, 23.531], [5.729, 4.495, 20.15], [3.144, 6.255, 19.605], [4.909, 5.314, 17.04], [8.883, 7.051, 19.829], [0.438, 3.728, 18.538], [6.132, 2.107, 16.393], [4.382, 2.737, 16.569], [6.936, 3.234, 15.098], [0.154, 10.313, 13.664], [3.113, 3.682, 18.951], [4.403, 8.976, 17.632], [7.575, 5.709, 17.657], [10.136, 5.996, 13.777], [0.154, 8.16, 19.167], [2.786, 0.899, 17.096], [1.628, 8.322, 18.074], [8.957, 5.028, 14.831], [10.509, 0.054, 16.804], [3.031, 1.666, 15.364], [8.788, 1.76, 16.682], [1.061, 6.228, 14.602], [5.104, 0.752, 15.354], [9.93, 1.027, 15.468], [0.723, 6.22, 19.368], [1.137, 1.948, 15.32], [1.817, 4.881, 18.475], [2.421, 6.406, 11.323], [6.059, 5.06, 18.229], [6.519, 3.162, 18.065], [3.499, 2.961, 13.897], [5.542, 9.454, 16.292]]}, "run_times": ["melt and quench of 2 cells with the learned potential PET-MAD, 64 runs (174 atoms): 3,138 to 5,772 s each on 4 vCPUs (AMD EPYC, Intel Xeon).", "r²SCAN relaxation, 128 runs (174 atoms): 139 to 947 s each on 16 vCPUs (AMD EPYC, Intel Xeon).", "HSE06 single point, 4 runs (174 atoms): 534 to 1,585 s each on 16 vCPUs (AMD EPYC, Intel Xeon)."]}